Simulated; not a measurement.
{"property": "XPS core-level shifts at a defect", "host": "monoclinic HfO₂", "formula": "HfO2", "space_group": "P2_1/c", "defect": "Rh on a site of Hf", "symbol": "Rh_Hf(-3)", "charge": -3, "series": ["Core-level shifts of Rh in monoclinic HfO₂", "Core-level shifts of the host's atoms around a guest on a site of Hf in monoclinic HfO₂"], "method": "Every value is calculated by DFT, and not measured, in the plane-wave PAW program VASP 6.6.1. The cell has 144 sites, on a lattice from r²SCAN in our DFT code, with one mean-value k-point, a cutoff of 410 eV and the PAW files Hf_sv_GW, O and Rh_pv. The start is the lowest state of this charge in an earlier search of many sites, shapes and spins, in r²SCAN and HSE06. Its relaxation is in the meta-GGA r²SCAN, as a closed shell. That state's bonds, charges and core levels are used to choose at most three atoms, within 5.5 Å of the defect. On that structure, r²SCAN, the screened hybrid HSE06 and the GGA PBEsol give each one's binding energy as the difference of two total energies (ΔSCF), without and with a whole core hole. Its electron leaves the cell, the valence electrons relax, and the atoms and the other core electrons are held. The hole has no spin, and there is no spin–orbit coupling. Such an energy holds a constant of the PAW file, so only its shift is given, from a reference in the same supercell. Our own code aligns each cell with the perfect one by its far atoms' core levels, and takes out the potential of a charged defect's images, as Kumagai and Oba's point charges (Phys. Rev. B 89, 195205) in the crystal's calculated static permittivity. Bader charges are from critic2, with the smooth valence density summed in the whole density's basins, so they can differ from all-electron ones. The warm-ups start from neutral atoms' density, which in a charged cell draws a harmless warning from VASP's mixer (BRMIX).", "definitions": "A positive shift is to a higher binding energy. It's that between two peaks of one sample, with one Fermi level, in the limit of few defects. A defect that moves the Fermi level also moves all the peaks together, which isn't counted. A charged defect's own potential is counted, with no screening by free carriers or by a nearby defect of the other sign. The initial-state part is from the Kohn–Sham core level in the ground state, and the screening part is the rest, which is negative where the electrons screen the hole better than at the reference. The final state is the one that an SCF with a closed shell reached, and there are no satellites, widths or intensities. Few atoms lie beside a dilute defect, so a shift doesn't show that its peak could be seen. A small v is a vacancy.", "lab_check": "This method missed its lab check, whose mark was a mean miss of 25%. On 36 shifts of a host's atom with one or two known bonds changed, r²SCAN's mean miss was 0.63 eV, or 56% of the measured shifts' mean size (59% in HSE06 and 52% in PBEsol). Of the 34 that were measured at 0.3 eV or more, it gave 33 the right sign and 1 almost no shift, but it gave the smaller shift of Si–H in silicon the wrong sign. All are lines of O, C, Si, Ge or As, so no metal's line was checked, and none was measured at a lone defect in a bulk crystal. They are of the same bond at a surface, at an interface or in a film, where its strain, screening and charge differ. Our shift was too large in 13 of the 14 where our defect was charged (mostly O–H), and too small in 15 of the 22 where it was neutral. On 6 shifts between two forms of a guest, mostly in heavily doped or implanted samples, r²SCAN's mean miss was 2.55 eV (89%), with every sign right. Most of that miss is from two shifts in SiO₂ between forms of opposite charge, which it made about 2.5 times too large.", "known_error": "In our tests in r²SCAN, a cell about twice as large moved 35 shifts at 16 charged defects by a mean 0.02 eV (1.5% of their mean size) and at most 0.08, and 12 shifts at 6 neutral ones by a mean 0.04 eV (6%) and at most 0.15, at a deep defect in silicon. A cutoff of 600 eV with harder PAW files for the light elements moved 20 shifts by a mean 0.01 eV (0.7%). Like atoms' core levels in the perfect cells differ by up to 0.04 eV, and mostly by under 0.01, so a shift of under 0.1 eV means little. Searching 47 defects again, with three times the random moves, found a state that was over 0.1 eV lower at 5 of their 154 stable charges (3%), all in oxides.", "notes": ["In our tests on a few gas molecules, this PAW file for Hf, with its frozen core, made Hf 4f shifts from the HfO₂ molecule's line about 0.3 eV (19%) larger than all-electron ΔSCF's in PySCF."], "lines": [{"line": "Rh 3d", "atom": "Rh1", "which": "the defect's own Rh", "neighbours_in_r²SCAN": "4 O at 1.99 to 2.10 Å and 1 Hf at 2.70 Å", "Bader_charge_in_r²SCAN_e": 0.61, "against": "the line of Rh_Hf(-1) in the same crystal", "shift_eV": {"r²SCAN": -3.25, "HSE06": -3.75, "PBEsol": -2.88}, "agreement_between_methods": "The three methods agree on the sign. They span 0.87 eV, or 26% of their mean size.", "parts_in_r²SCAN_eV": {"initial_state": -3.05, "screening": -0.2}, "alignment_and_images_included_in_r²SCAN_eV": -0.37, "reference_sites_in_r²SCAN": [{"neighbours": "6 O at 1.98 to 2.23 Å", "Bader_charge_e": 1.38}]}, {"line": "O 1s", "atom": "O5", "which": "the O whose bonds the defect changes most, or one of several such, which is on or near a site of its own, 2.1 Å from the nearest part of the defect", "neighbours_in_r²SCAN": "2 Hf at 2.01 to 2.10 Å and 1 Rh at 2.10 Å", "Bader_charge_in_r²SCAN_e": -1.23, "against": "the line of O on the same kind of site in the perfect crystal", "shift_eV": {"r²SCAN": -0.92, "HSE06": -1.01, "PBEsol": -0.81}, "shift_from_the_mean_line_of_all_its_sites_eV": {"r²SCAN": -1.17, "HSE06": -1.27, "PBEsol": -1.04}, "agreement_between_methods": "The three methods agree on the sign. They span 0.20 eV, or 22% of their mean size.", "parts_in_r²SCAN_eV": {"initial_state": -0.64, "screening": -0.28}, "alignment_and_images_included_in_r²SCAN_eV": -0.58, "reference_sites_in_r²SCAN": [{"share": 0.5, "neighbours": "4 Hf at 2.14 to 2.25 Å", "Bader_charge_e": -1.35, "shift_from_the_mean_eV": 0.24}, {"is_this_atom's": true, "share": 0.5, "neighbours": "3 Hf at 2.04 to 2.14 Å", "Bader_charge_e": -1.29, "shift_from_the_mean_eV": -0.24}]}, {"line": "Hf 4f", "atom": "Hf6", "which": "the Hf whose bonds the defect changes most, or one of several such, which is on or near a site of its own, 2.7 Å from the nearest part of the defect", "neighbours_in_r²SCAN": "7 O at 2.06 to 2.31 Å and 1 Rh at 2.70 Å", "Bader_charge_in_r²SCAN_e": 2.56, "against": "the line of Hf in the perfect crystal", "shift_eV": {"r²SCAN": -1.03, "HSE06": -1.0, "PBEsol": -0.97}, "agreement_between_methods": "The three methods agree on the sign. They span 0.06 eV, or 6% of their mean size.", "parts_in_r²SCAN_eV": {"initial_state": -0.75, "screening": -0.28}, "alignment_and_images_included_in_r²SCAN_eV": -0.57, "reference_sites_in_r²SCAN": [{"neighbours": "7 O at 2.04 to 2.25 Å", "Bader_charge_e": 2.65}]}], "structure_in_r²SCAN": {"shape": "One Rh lies 0.89 Å from a 7-fold site of Hf, with 4 O at 1.99 to 2.10 Å and 1 Hf at 2.70 Å.", "largest_force_eV_per_Å": 0.04, "triplet_above_the_closed_shell_at_this_structure_and_k_point_eV": 1.48, "nearest_and_most_shifted_atoms": {"columns": "atom, x, y and z (Å from the defect's middle), Bader charge (e), and initial-state shift (eV; Hf 4f, O 1s and Rh 3d) from its own site in the perfect crystal, or for one of the defect's own atoms from its reference", "rows": ["Rh1 0.000 0.000 0.000 +0.61 -3.05", "O2 0.909 1.753 0.270 -1.19 -0.63", "O3 -0.985 -1.659 -0.634 -1.27 -0.57", "O4 -1.538 1.123 -0.818 -1.26 -0.42", "O5 1.565 -0.981 0.995 -1.23 -0.64", "Hf6 0.236 2.108 -1.671 +2.56 -0.75", "Hf7 -1.986 -0.432 -2.160 +2.60 -0.64", "O8 1.496 0.761 -2.582 -1.30 -0.60", "O9 0.450 0.643 2.990 -1.23 -1.21", "O10 -1.479 -1.690 2.132 -1.29 -1.13", "O11 -2.050 1.280 2.024 -1.30 -1.34", "O12 1.970 -1.998 -1.556 -1.30 -0.51", "Hf13 0.188 -3.013 -1.760 +2.64 -0.56", "Hf14 -2.414 2.553 0.480 +2.64 -0.74", "O15 -0.410 -1.533 -3.196 -1.36 -0.53", "Hf16 -2.467 -2.567 0.467 +2.64 -0.73", "Hf17 2.086 -0.383 2.938 +2.62 -0.73", "Hf18 -0.709 2.138 3.457 +2.62 -0.86"]}, "references": {"Rh_Hf(-1)": "One Rh lies on a 7-fold site of Hf, with 6 O at 1.98 to 2.23 Å."}, "primitive_cell_Å": ["5.1136 0.0000 -0.0068", "0.0000 5.1816 0.0000", "-0.8647 0.0000 5.2237"], "supercell_matrix": [[-1, 2, -1], [1, 2, 1], [2, -1, -1]], "nearest_image_Å": 12.4}, "run_times": ["r²SCAN relaxation in VASP, with core levels and a triplet's single point, 2 runs (144 atoms): 612 to 1,392 s each on 16 vCPUs (AMD EPYC).", "r²SCAN relaxation of the perfect cell in VASP, with core levels and Bader charges (144 atoms): 341 s on 16 vCPUs (AMD EPYC).", "r²SCAN single point in VASP, and its Bader charges in critic2, 3 runs (144 atoms): 274 to 1,590 s each on 16 vCPUs (AMD EPYC).", "r²SCAN single points without a core hole and with each, in VASP, from a semilocal warm-up, 4 runs (144 atoms): 580 to 2,451 s each on 16 vCPUs (AMD EPYC, Intel Xeon).", "HSE06 single point without a core hole, in VASP, from a semilocal warm-up, 3 runs (144 atoms): 1,096 to 10,280 s each on 16 vCPUs (AMD EPYC, Intel Xeon).", "HSE06 single point with a core hole, in VASP, from a semilocal warm-up, 7 runs (144 atoms): 1,254 to 1,990 s each on 16 vCPUs (AMD EPYC, Intel Xeon).", "PBEsol single points without a core hole and with each, in VASP, from a semilocal warm-up, 4 runs (144 atoms): 370 to 920 s each on 16 vCPUs (AMD EPYC, Intel Xeon).", "PBEsol single point without a core hole, in VASP, from a semilocal warm-up (144 atoms): 222 s on 16 vCPUs (AMD EPYC)."]}